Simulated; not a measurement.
{"formula": "UGe3", "space_group": "Pm-3m", "property": "pair of antisites", "of": {"defect": "Ge and U on each other's sites", "charge": 0}, "method": {"name": "r²SCAN supercell, relaxed in a fixed cell", "program": "dft", "known_error": "It wasn't checked against measurement; in our tests larger cells changed it by up to 0.52 eV, and may change it by more where the two atoms aren't neighbours or leave their sites."}, "notes": ["Two nearby atoms of unlike elements, from among Ge and U, were exchanged in an antiferromagnetic supercell of 48 atoms that repeats every 9.5 Å, and all atoms were relaxed in the fixed cell.", "The values leave out spin–orbit coupling.", "The remaining notes are on the crystal's structure and ground state.", "A partly filled 5f shell has several states in r²SCAN, and a calculation can end in one that is up to 0.1 eV per atom above the lowest, with another gap and another ranking of the magnetic orders. In our tests, r²SCAN's volumes for metals with moments on uranium ran from 4% too small to 7% too large.", "DFT can miss strong correlation in the 5f bands of uranium, so the real states at the Fermi level may be quite different.", "r²SCAN can give a metal moments that are too large, or that the real one lacks, and can choose the wrong order."], "caution": "The crystal's structure or ground state is in some doubt; see the notes after the results.", "values": {"energy_to_exchange_two_nearby_atoms_eV": 4.07}, "structure": {"cell": {"a": 4.234}, "sites": [["U", "1a", 0, 0, 0], ["Ge", "3c", 0, 0.5, 0.5]], "relaxed_in": "r²SCAN", "starting_structure": "a measured one from the Crystallography Open Database"}, "ground_state": {"method": "r²SCAN", "program": "dft", "energy_above_hull_meV_per_atom": 0, "magnetic_order": "antiferromagnetic"}, "notes_on_the_results": {"notes": ["The cheapest pair is Ge–U (3.00 Å), whose exchange takes 4.07 eV.", "The mean distance to the atoms that were nearest to each site goes from 2.99 to 3.12 Å with U on Ge's site (9 Ge and 3 U, which end at 2.90 to 3.62 Å) and from 2.99 to 3.05 Å with Ge on U's site (11 Ge and 1 U, which end at 2.59 to 3.59 Å). Those atoms are each site's nearest before the swap, and needn't be so afterwards. The distances that shorten by 0.4 Å or more, to under 3.6 Å, are 1 Ge–U from 4.24 to 3.27 Å and 3 Ge–Ge from 2.99 to 2.59 Å. One Ge atom moves by 0.8 Å.", "The exchanged atoms' moments: U +2.4 μB, against +1.8 on its own site. Each is counted in a sphere whose size follows the atom's shortest bond, so part of a change can come from that. It has a net moment of 2.23 μB.", "A learned potential (PET-OMat) gave DFT its first guesses, and found no other low minimum by pushing the atoms around this pair, leaving aside any in which it goes back. Also relaxed: Ge–U (2.99 Å), 0.14 eV higher.", "The remaining notes are on the crystal's structure and ground state.", "The ground state's moments on uranium are the spins alone, without the orbital moments that spin–orbit coupling brings. The real moments on uranium, and their order, may be quite different, and in many such metals they vanish.", "In its magnetic order, a distortion strains the crystal by up to 0.3%, which is averaged out in the structure that is given."]}, "run_times": {"this_property": ["The learned potential PET-OMat, relaxations of a supercell with an antisite pair (48 atoms, 2 defect positions): 42 s on 16 vCPUs (AMD EPYC).", "r²SCAN relaxation in a fixed cell, 2 runs (48 atoms, 3×3×3 k-mesh, spin-polarised): 9 s (4 steps) and 15 s (10 steps) on one H100 GPU.", "r²SCAN relaxation in a fixed cell (48 atoms, 3×3×3 k-mesh, spin-polarised, 19 steps): 31 min on 16 vCPUs (Intel Xeon).", "r²SCAN single point (48 atoms, 3×3×3 k-mesh, spin-polarised): 8 s on one H100 GPU.", "r²SCAN single point, 3 runs (spin-polarised): from 27 s (8 atoms, 162 k-points) to 11 min (48 atoms, 3×3×3 k-mesh) on 4 vCPUs, summing to 17 min.", "r²SCAN single point, 2 runs (48 atoms, 160 k-points, spin-polarised): 14 to 20 min each on 16 vCPUs (Intel Xeon).", "Together these used 19 vCPU-hours and 32 s of an H100.", "Its runs, timed or not, include those on the perfect crystal."]}}